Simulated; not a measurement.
{"formula": "BaCa2As2", "space_group": "P-3m1", "property": "electric field gradients and quadrupole couplings", "method": {"name": "r²SCAN+rVV10", "program": "dft", "known_error": "In our tests on 74 crystals, 83 quadrupole couplings of various elements lay typically 10% from the measured ones, and within 25% four times in five, though small ones can be far off."}, "notes": ["The gradients are for atoms at rest. Vzz is the tensor's principal value of largest size. A coupling is the size of eQVzz/h, for the isotope's tabulated quadrupole moment Q (Stone, IAEA, INDC(NDS)-0833, 2021).", "The remaining notes are on the crystal's structure and ground state.", "The gap in r²SCAN+rVV10 is typically 20 to 30% too narrow, by our tests."], "structure": {"cell": {"a": 4.859, "c": 7.948}, "sites": [["Ba", "1a", 0, 0, 0], ["Ca", "2d", "1/3", "2/3", 0.3622], ["As", "2d", "1/3", "2/3", 0.7442]], "relaxed_in": "r²SCAN+rVV10", "starting_structure": "a calculated one, made by putting other elements into a structure from the Materials Project or the Crystallography Open Database and relaxing it with the learned potential PET-OMat"}, "values": {"sites": {"Ba": {"Vzz_1e21_V_per_m2": -0.98, "asymmetry": 0.0, "isotope": "137Ba", "quadrupole_coupling_size_MHz": 5.58, "highest_NQR_line_MHz": 2.79}, "Ca": {"Vzz_1e21_V_per_m2": 1.23, "asymmetry": 0.0, "isotope": "43Ca", "quadrupole_coupling_size_MHz": 1.21, "highest_NQR_line_MHz": 0.26}, "As": {"Vzz_1e21_V_per_m2": 1.53, "asymmetry": 0.0, "Vzz_axis": "along c (towards a neighbouring Ca)", "isotope": "75As", "quadrupole_coupling_size_MHz": 11.5, "highest_NQR_line_MHz": 5.75}}}, "ground_state": {"method": "r²SCAN+rVV10", "program": "dft", "energy_above_hull_meV_per_atom": 0, "magnetic_order": "none"}, "notes_on_the_results": {"notes": ["By Löwdin's projections, As's p orbital along the axis of Vzz holds 1.42 electrons, and the two across it 1.44 each on average. These counts move charge from anions to cations, so they compare only between sites with like neighbours, and to about 0.03 electron. In our tests an imbalance of under 0.2 electron followed the gradient poorly."]}, "run_times": {"this_property": ["r²SCAN+rVV10 single point with electric field gradients (5 atoms, 288 k-points): 5 s on 4 vCPUs (AMD EPYC).", "r²SCAN+rVV10 single point (5 atoms, 288 k-points): 10 s on 4 vCPUs (AMD EPYC).", "Together these used 60 vCPU-seconds."]}}